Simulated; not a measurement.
{"kind": "a ferroelectric domain wall's energy and its barrier to moving", "material": "HfO₂", "phase": "the polar orthorhombic phase (Pca2₁), with its long axis a, its polar and spacer layers of oxygen stacked along b, and its polar axis c. Its non-polar parent is taken as the cubic fluorite", "condition": "a bulk crystal strained across its polar axis, by −2% in both directions, with c relaxed, as in a film", "wall": "180° wall on (010), with the tetragonal pattern reversed and the polar layers shifted by half a cell", "domains": "B is A under the operation (−a,−b,−c) about a cation's site of the cubic fluorite. The tetragonal pattern is the oxygen columns' alternating shift along a.", "route": "As the wall moves, each oxygen stays within its own tetrahedron of cations.", "method": "Plane-wave PAW DFT at 0 K, with no applied field and no zero-point energy, in our DFT code, whose builds are named with the runs below. The main method is r²SCAN+rVV10, on whose forces the structures were relaxed. The periodic cell has 132 sites and two walls, and is 54 Å long. Its first two vectors are the single domain's, and its third was free, under that domain's own stress, so that the energies are enthalpies. The two domains were joined at a plane and relaxed. After a first, narrower search, the learned potential PET-MAD relaxed 180 shaken or shifted copies of one wall, in 2 rounds that each began from the lowest form so far. DFT relaxed 6 forms, that of the first search included, each with the second wall made an image of the first, and the wall's energy is half of the cell's excess. A form was barred if it changed the middle of a domain, moved the wall, left over 11.5 Å with no polar row, had a monoclinic layer or reversed the polarisation more than once. The step is a climbing elastic band of 15 images, on which one wall moves by 4.92 Å to its next like place, everywhere at once. PET-MAD relaxed 12 starting paths, and DFT 2 of them, with steps that the potential proposed. DFT also began from a band that other functionals had found for this wall, here or in a like crystal. For those starts and steps, a rough term for long-range electric fields was added to the potential. r²SCAN and PBEsol each relaxed the main method's form again, on its own relaxed crystal's lattice, and its band too if that form lasted. The values in LDA and HSE06 are single points on the main method's structures, stretched to each one's own lattice, which tend to agree better than separate relaxations would. Our DFT code's energies are on a 4×4×1 k-mesh through Γ, where the relaxations had it shifted, at a cutoff of 540 eV (510 in HSE06). Its search for lower electronic states was on for each of those points, which were closed shells, without spin. A real wall moves far more easily, by small nuclei and with the help of heat.", "numerical_checks": "In a few early wurtzites and PbTiO₃, VASP's wall energies and barriers on the same structures lay within 3% of these. In 19 walls a search three times as wide changed no energy by over 0.1%, and lowered no barrier by over 3.4 mJ/m² (7%). In short cells of 17 wurtzites and PbTiO₃ the RPA's wall energies lay 3 to 14% over r²SCAN's, and its barriers within 9%. In AgI, CuI and CuBr its energies were 25 to 290% higher, and its barriers up to 41%. In nine fluorites its energies lay within 3%, but for the Pbca wall's, which were about 10 mJ/m² (35 to 71%) lower, and its barriers were up to 54% higher. In longer cells GaN's values moved by under 1%, and the energy and barrier of PbTiO₃'s 90° wall by 1.5 and 11%.", "series": ["The 180° wall on (010), with the tetragonal pattern reversed and the polar layers shifted by half a cell, moving so that each oxygen stays within its own tetrahedron of cations, in bulk HfO₂ that is strained across its polar axis, changing the biaxial strain"], "lab_check": "No measured wall energy, barrier or binding energy was found for HfO₂ or ZrO₂, so these values are unchecked. Of the first twelve 180° walls calculated in Hf₀.₅Zr₀.₅O₂, the main method's lowest is the one that is locally Pbca, which is the one that has been imaged (PMC8814215). That is a weak test, since earlier calculations agree. A preprint's line scans find more La at two of HfO₂'s walls than in the domains (arXiv:2603.15041), and our mark, set beforehand, was that La paired with a vacancy binds by over 0.05 eV at more than half of the walls. It does so at four of the six that were calculated, one of them by only 0.07 eV, and the other two give no binding, since the vacancy hops. That too is weak, as it tests only a sign, and our rule for telling a hop was settled after those runs.", "doubts": ["A step of this wall has several routes, often within about a tenth of each other, which the methods rank differently. All follow the main method's here, so another's own barrier can be lower, the LDA's perhaps by a third."], "barrier_to_one_step_mJ_per_m2": {"r²SCAN+rVV10": 383.4, "r²SCAN": 377.6, "PBEsol": 359.4, "LDA": 367.7, "HSE06": 351.2}, "frame": "The wall lies in the xy plane, with the domain A above it and B below, and a step moves it upwards, so that B grows. From the non-polar parent, A's cations are shifted against its anions towards +x, and B's towards −x, and at a 90° wall both towards +z as well. A row is a line of atoms along x.", "in_r²SCAN+rVV10": {"single_domain": {"lattice_Å": {"a": 5.127, "b": 4.917, "c": 5.111}, "tensile_stress_GPa": {"a": -11.0, "b": -10.3, "c": 0.0}, "change_of_polarisation_as_the_wall_passes_by_Berry_phases_µC_per_cm2": 120.4}, "expansion_across_the_wall_pm": 5, "offset_of_A's_cation_lattice_from_B's_along_x_and_y_pm": [-25, 0], "form": "The wall has split in two. The polarisation reverses across one spacer layer, as in the antipolar phase (Pbca), and the extra layer lies within one domain, between polar layers of the same sign.", "rows_across_the_wall": {"columns": "element, height above the wall (Å), shift along x (Å) from the middle of its four cations in the cubic parent", "rows": ["O -8.3 0.603", "O -8.3 0.604", "O -5.9 -0.001", "O -5.9 -0.002", "O -3.4 0.621", "O -3.4 0.631", "O -1.0 0.016", "O -1.0 -0.017", "O 1.5 -0.615", "O 1.5 -0.577", "O 4.0 0.007", "O 4.0 -0.039", "O 6.4 -0.375", "O 6.4 -0.034", "O 8.9 -0.441", "O 8.9 -0.521"]}, "bonds_and_charges": {"about": "An ion's neighbours are the counter-ions within 1.27 times the mean of its three shortest bonds.", "in_a_domain": {"Hf": {"ions_by_number_of_neighbours": {"7": 4}, "shortest_mean_longest_bond_Å": [2.009, 2.125, 2.198], "least_and_most_Bader_charge": [2.73, 2.73]}, "O": {"least_and_most_Bader_charge": [-1.37, -1.36]}}, "within_2.9_Å_of_the_wall": {"Hf": {"ions_by_number_of_neighbours": {"7": 6}, "shortest_mean_longest_bond_Å": [2.0, 2.126, 2.21], "least_and_most_Bader_charge": [2.72, 2.73]}, "O": {"least_and_most_Bader_charge": [-1.37, -1.35]}}, "the_same_at_the_top_of_the_step": {"Hf": {"ions_by_number_of_neighbours": {"7": 4, "8": 2}, "shortest_mean_longest_bond_Å": [1.989, 2.155, 2.327], "least_and_most_Bader_charge": [2.72, 2.76]}, "O": {"least_and_most_Bader_charge": [-1.38, -1.34]}}}, "step": {"wall's_area_in_the_cell_Å2": 26.2, "images'_energies_meV": [0, 33, 132, 286, 474, 627, 550, 442, 321, 207, 152, 144, 163, 147, 58, 15, -2], "share_of_the_step's_dipole_by_formal_charges": [0.0, 0.06, 0.03, 0.19, 0.32, 0.47, 0.67, 0.86, 0.95, 0.95, 0.94, 0.96, 0.99, 1.02, 1.02, 1.05, 1.0], "furthest_move": "O, by 1.80 Å", "order": "The cell's 2 moving rows go one after another."}}, "in_r²SCAN": {"lattice_Å": {"a": 5.141, "b": 4.929, "c": 5.124}, "tensile_stress_GPa": {"a": -10.6, "b": -10.3, "c": 0.0}, "change_of_polarisation_as_the_wall_passes_by_Berry_phases_µC_per_cm2": 117.5}, "in_PBEsol": {"lattice_Å": {"a": 5.124, "b": 4.917, "c": 5.111}, "tensile_stress_GPa": {"a": -10.5, "b": -9.8, "c": 0.0}, "change_of_polarisation_as_the_wall_passes_by_Berry_phases_µC_per_cm2": 120.9}, "band_edges": {"about": "On the k-mesh, with the potentials lined up in the middles of the domains.", "r²SCAN+rVV10": {"gap_of_a_single_domain_eV": 4.966, "gap_of_the_cell_with_walls_eV": 4.255, "shifts_of_its_valence_and_conduction_edges_eV": [0.42, -0.29]}, "HSE06": {"gap_of_a_single_domain_eV": 6.106, "gap_of_the_cell_with_walls_eV": 5.354, "shifts_of_its_valence_and_conduction_edges_eV": [0.44, -0.31]}}, "structure_in_r²SCAN+rVV10": {"about": "The atoms within 5.5 Å of the plane where the domains were joined, in Å.", "cell": [[5.111, 0.0, 0.0], [0.0, 5.127, 0.0], [-0.005, 0.0, 54.184]], "atoms": ["Hf 0.058 -0.177 -5.127", "Hf 2.613 2.735 -5.127", "O 1.951 1.926 -3.406", "O 4.506 0.633 -3.406", "O 1.960 4.485 -4.198", "O 4.516 3.200 -4.198", "Hf 0.046 2.384 -2.479", "Hf 2.601 0.174 -2.479", "O 1.308 1.218 -1.116", "O 3.863 1.339 -1.116", "O 1.275 3.906 -1.593", "O 3.830 3.778 -1.593", "Hf -0.017 -0.175 -0.231", "Hf 2.538 2.733 -0.231", "O 0.620 0.651 1.475", "O 3.176 1.907 1.475", "O 0.659 3.215 0.717", "O 3.214 4.469 0.717", "Hf -0.067 2.413 2.411", "Hf 2.488 0.145 2.411", "O 1.242 1.402 3.727", "O 3.798 1.156 3.727", "O 1.196 3.930 3.404", "O 3.752 3.754 3.404", "Hf -0.018 -0.094 4.750", "Hf 2.538 2.651 4.749"]}, "run_times": ["r²SCAN+rVV10 relaxation of the unit cell in our DFT code, with starts or steps proposed by the learned potential PET-MAD, and its Berry phases, 2 runs (12 atoms): 73 to 84 s each on 8 vCPUs (AMD EPYC).", "r²SCAN+rVV10 relaxations and elastic bands of a clean wall in our DFT code, with starts or steps proposed by the learned potential PET-MAD and a rough term for long-range fields (132 atoms): 20,190 s on 16 vCPUs (AMD EPYC).", "search for a wall's forms by the learned potential PET-MAD, with a rough term for long-range fields, 2 runs (132 atoms): 507 to 908 s each on 16 vCPUs (Intel Xeon).", "r²SCAN+rVV10 relaxation of a clean wall in our DFT code, with starts or steps proposed by the learned potential PET-MAD, 7 runs (132 atoms): 202 to 720 s each on 16 vCPUs (AMD EPYC, Intel Xeon).", "search for a wall's paths by the learned potential PET-MAD, with a rough term for long-range fields (132 atoms): 1,315 s on 16 vCPUs (Intel Xeon).", "r²SCAN relaxation of the unit cell in our DFT code, with starts or steps proposed by the learned potential PET-MAD, and its Berry phases, 2 runs (12 atoms): 61 to 83 s each on 8 vCPUs (AMD EPYC).", "r²SCAN relaxations and elastic bands of a clean wall in our DFT code, with starts or steps proposed by the learned potential PET-MAD and a rough term for long-range fields (132 atoms): 13,564 s on 16 vCPUs (AMD EPYC).", "r²SCAN+rVV10 elastic band of a clean wall in our DFT code, with starts or steps proposed by the learned potential PET-MAD and a rough term for long-range fields, 3 runs (132 atoms): 5,934 to 7,099 s each on 16 vCPUs (AMD EPYC, Intel Xeon).", "r²SCAN relaxation of a clean wall in our DFT code, with starts or steps proposed by the learned potential PET-MAD, 2 runs (132 atoms): 181 to 217 s each on 16 vCPUs (AMD EPYC).", "r²SCAN elastic band of a clean wall in our DFT code, with starts or steps proposed by the learned potential PET-MAD and a rough term for long-range fields, 2 runs (132 atoms): 3,498 to 7,741 s each on 16 vCPUs (AMD EPYC, Intel Xeon).", "r²SCAN+rVV10 single points in our DFT code, with a search for lower electronic states (132 atoms): 2,215 s on 16 vCPUs (AMD EPYC 9755).", "LDA relaxation of the unit cell in our DFT code, with starts or steps proposed by the learned potential PET-MAD, and its Berry phases, 2 runs (12 atoms): 55 to 128 s each on 8 vCPUs (AMD EPYC).", "LDA single points in our DFT code, with a search for lower electronic states (132 atoms): 651 s on 16 vCPUs (Intel Xeon).", "HSE06 relaxation of the unit cell in our DFT code, with starts or steps proposed by the learned potential PET-MAD, 2 runs (12 atoms): 63 to 91 s each on 8 vCPUs (AMD EPYC, Intel Xeon).", "HSE06 single points in our DFT code, with a search for lower electronic states (132 atoms): 176 s on one H100.", "r²SCAN single points in our DFT code, with a search for lower electronic states (132 atoms): 1,806 s on 16 vCPUs (AMD EPYC 9755).", "PBEsol relaxation of the unit cell in our DFT code, with starts or steps proposed by the learned potential PET-MAD, and its Berry phases, 2 runs (12 atoms): 63 to 74 s each on 8 vCPUs (AMD EPYC).", "PBEsol relaxations and elastic bands of a clean wall in our DFT code, with starts or steps proposed by the learned potential PET-MAD and a rough term for long-range fields (132 atoms): 19,998 s on 16 vCPUs (AMD EPYC).", "PBEsol relaxation of a clean wall in our DFT code, with starts or steps proposed by the learned potential PET-MAD, 2 runs (132 atoms): 140 to 201 s each on 16 vCPUs (AMD EPYC).", "PBEsol elastic band of a clean wall in our DFT code, with starts or steps proposed by the learned potential PET-MAD and a rough term for long-range fields (132 atoms): 4,855 s on 16 vCPUs (AMD EPYC 9755).", "PBEsol single points in our DFT code, with a search for lower electronic states (132 atoms): 415 s on 16 vCPUs (AMD EPYC 9755)."]}